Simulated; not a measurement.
{"step": "SiHCH3* → SiCH3* + H*", "face": "Ti₅Si₃(0001)", "about": "Part of a network of reactions for the thermal atomic layer deposition of Ti5Si3 on itself. The slab was cut from the crystal at rev-vdW-DF2's lattice (a = 7.444, c = 5.105 Å), and is 7.7 Å thick, with its lowest 53% of atoms held and Si and Ti outermost. In rev-vdW-DF2 it had the lowest surface energy of 13 endings of 3 low-index faces that aren't polar, each in its smallest cell, at chemical potentials midway between those of the film's equilibria with its two neighbouring solids. It's a magnet in rev-vdW-DF2, with up to 0.3 μB on an atom, and the learned potentials that proposed its structures take no spin. In rev-vdW-DF2's tests of this slab with Cl, CO and an adatom, a finer k-mesh than the energies' moved an energy of adsorption by up to 0.005 eV (0.2%), and more held layers by 0.08 eV (3.8%), where the percentages are of those energies' mean size. The moments lie in the slab's held underside, and the calculated crystal has none. They vary by a few μB a cell with the method and the k-mesh, at little cost in energy. r²SCAN+rVV10 would make the clean slab a stronger magnet, and 10 meV an atom lower than without spin, but that state isn't used.", "method": "Plane-wave PAW DFT in our DFT code. rev-vdW-DF2 made the structures and vibrations, from starts that learned potentials proposed, and r²SCAN+rVV10, optB88-vdW and RPBE are single points on those structures. optB88-vdW is close kin to rev-vdW-DF2, so their agreement shows little, and RPBE has no dispersion, so it binds large fragments too weakly. A star marks what is adsorbed. Each fragment is alone in its cell on a clean face, where a film that grows is crowded and rough. Energies are electronic, with no zero-point energy unless they say so. The slab is Ti54Si36, with its lowest 48 atoms held, in a cell of 1.44 nm² by 25 Å, with a dipole correction. Its k-mesh is 2×2 shifted for structures and 3×3 shifted for energies, which are extrapolated from a Gaussian smearing of 0.2 eV. Each energy had a search for lower electronic states. rev-vdW-DF2's also tested for a magnet, and the other methods have spin only where it found one. Wavenumbers are with the slab held still, so by the reduced mass the stretch of a bond to one of its atoms is too low, by up to about half where that atom is much the lighter. Reactants and products are each at their lowest found, and apart, from runs that aren't among those timed here. Atoms count as bonded within 1.22 times the sum of their covalent radii plus 0.1 Å, and hollows of different stacking aren't told apart.", "search": "The learned potential PET-MAD began 18 scans and 40 guesses with the bonds half made, and refined the lowest, which it also tried at 24 other places. Another learned potential climbed from 32 copies of the lowest tops. DFT tried 3 of the lowest paths, and a lower one may exist. Moves between sites and conformers are taken to be faster than the step. One calculator jumped between all these structures, which is the likely cause of any warning on its trajectory's energy.", "known_errors": ["Against 15 barriers of small molecules on Ru, Rh, Ir and NiAl, derived from measurements (three are those of functionals that match molecular beams, one of them RPBE), the mean absolute error was 0.41 eV (46% of the mean size) in rev-vdW-DF2, 0.50 (55%) in r²SCAN+rVV10, 0.35 (39%) in optB88-vdW and 0.16 (18%) in RPBE. On average rev-vdW-DF2 put the 7 from the gas 0.56 eV (77%) too low, the 5 splittings on the surface 0.29 eV (31%) too low and the 3 recombinations 0.28 eV (22%) too high. In rev-vdW-DF2, 29 differences between them of over 0.2 eV (0.87 on average) were 58% off, and 86% had the right sign. So rev-vdW-DF2 missed our pass mark (0.2 eV and 25%, with differences under 50% off and 85% right in sign). RPBE met it. Trends between faces are barely tested. No measured case had a halogen, a precursor or a large ligand, or was on Mo or a silicide.", "A random 162 steps were searched again on PET-MAD alone, about three times as hard and from another seed. In rev-vdW-DF2 its top was over 0.1 eV lower (about 14% of a typical barrier) in 24, and that much higher in 11. Only 10 of the lower ones were converged saddles that lead to the products, and those were at most 0.5 eV lower.", "As a test of the program alone, VASP made r²SCAN+rVV10 single points on the same structures for 1099 steps of smaller fragments without spin. Its barriers differed from our DFT code's by a mean 0.004 eV (0.6% of their mean size), and by at most 0.03."], "outcome": "The top is a saddle that was converged on DFT's forces, with a negative curvature along its mode. DFT relaxations from its two sides gave the structures before and after it. Those could stop at 0.05 eV/Å, so either may be a shelf and no true minimum.", "top_above_the_reactants_eV": {"rev-vdW-DF2": 0.35, "r²SCAN+rVV10": 0.35, "optB88-vdW": 0.38, "RPBE": 0.2, "range": "0.18 eV, 56% of their mean size (0.03 eV without RPBE)"}, "reaction_energy_eV": {"rev-vdW-DF2": -0.84, "r²SCAN+rVV10": -0.88, "optB88-vdW": -0.8, "RPBE": -0.77, "range": "0.11 eV, 13% of their mean size (0.08 eV without RPBE)", "signs": "agree"}, "rates": {"about": "By transition-state theory, at kT/h over the highest in free energy of the top and the two sides, with no tunnelling, diffusion or count of equivalent paths. Where two fragments meet, a constant is per site, and is to be multiplied by both coverages. The adsorbate's atoms vibrate harmonically on a rigid slab, with imaginary modes and those under 50 cm⁻¹ raised to that, which understates the entropy of what is loosely bound.", "°C": [200, 300, 400], "forward": {"rev-vdW-DF2_zero_point_change_to_the_top_eV": -0.06, "rev-vdW-DF2_prefactor_over_the_top_at_300_°C_per_s": "8.5e+13", "log10_rate_constant_per_s": {"rev-vdW-DF2": [10.8, 11.4, 11.8], "r²SCAN+rVV10": [10.8, 11.4, 11.9], "optB88-vdW": [10.4, 11.1, 11.6], "RPBE": [12.4, 12.7, 13.0], "range": [2.0, 1.6, 1.4], "range_without_RPBE": [0.4, 0.3, 0.3]}}, "backward": {"rev-vdW-DF2_zero_point_change_to_the_top_eV": -0.05, "rev-vdW-DF2_prefactor_over_the_top_at_300_°C_per_s": "8.6e+13", "log10_rate_constant_per_s": {"rev-vdW-DF2": [1.7, 3.9, 5.5], "r²SCAN+rVV10": [1.3, 3.6, 5.2], "optB88-vdW": [1.8, 4.0, 5.5], "RPBE": [4.1, 5.9, 7.2], "range": [2.8, 2.3, 2.0], "range_without_RPBE": [0.5, 0.4, 0.3]}}}, "in_rev-vdW-DF2": {"apart": {"SiHCH3*": "H to 1 Ti (×2); Si to 3 Ti", "SiCH3*": "C to 1 Ti; H to 1 Ti; Si to 1 Si and 3 Ti", "H*": "H to 3 Ti"}, "along_the_path": {"before": {"eV_against_the_top_on_the_structures_mesh": -0.05, "parting_Si5–H6_Å": 1.71, "bonded": "Si to 1 Si and 3 Ti; H to 1 Ti"}, "top": {"eV_against_the_top_on_the_structures_mesh": 0.0, "parting_Si5–H6_Å": 2.14, "bonded": "Si to 1 Si and 3 Ti; H to 2 Ti"}, "after": {"eV_against_the_top_on_the_structures_mesh": 0.0, "parting_Si5–H6_Å": 2.23, "bonded": "Si to 1 Si and 3 Ti; H to 1 Si and 2 Ti"}}, "at_the_top": {"bonds_to_the_slab_Å": {"Si5–Ti(s)": [2.41, 2.56, 2.98], "Si5–Si(s)": [2.48], "H6–Ti(s)": [1.91, 2.0]}, "own_bonds_Å": {"C1–H2": 1.1, "C1–H3": 1.1, "C1–H4": 1.1, "C1–Si5": 1.9}, "bader_charge_e": -0.91, "bader_charges_e": {"C1": -0.7, "H2": 0.02, "H3": 0.03, "H4": 0.03, "Si5": 0.2, "H6": -0.5}, "work_function_eV": {"clean": 4.54, "with_it": 4.34}, "d_band_centre_of_the_bonded_atoms_when_clean_eV": 0.95, "moment_of_the_cell_μB": {"clean": 2.07, "with_it": 1.62}, "largest_move_of_a_slab_atom_Å": 0.3, "wavenumbers_cm-1": "220i 28 81 100 199 205 272 677 729 747 938 1183 1215 1394 1404 2942 3021 3026", "structure_Å": "C1 0.00 0.00 3.39; H2 -0.17 1.08 3.53; H3 -0.89 -0.54 3.75; H4 0.86 -0.31 4.01; Si5 0.29 -0.45 1.58; H6 0.79 1.53 0.94; Ti(s) 1.02 -1.95 -0.17; Ti(s) -0.69 1.12 -0.19; Ti(s) 2.30 0.86 -0.20; Si(s) -1.50 -1.33 0.11"}}, "doubts": ["Some of these results are doubtful; see the notes after them."], "notes_on_the_results": {"doubts": ["SiHCH3* has no spin in r²SCAN+rVV10, which would make the slab a stronger magnet. Its energy includes rev-vdW-DF2's change with spin less the clean slab's, of -0.01 eV.", "SiHCH3* had the program's warning on its electronic state: unconfirmed state.", "SiCH3* has no spin in r²SCAN+rVV10, which would make the slab a stronger magnet. Its energy includes rev-vdW-DF2's change with spin less the clean slab's, of -0.01 eV.", "SiCH3* had the program's warning on its electronic state: unconfirmed state.", "H* has no spin in r²SCAN+rVV10, which would make the slab a stronger magnet. Its energy includes rev-vdW-DF2's change with spin less the clean slab's, of -0.03 eV.", "H* had the program's warning on its electronic state: changed order, unconfirmed state.", "The top has no spin in r²SCAN+rVV10, which would make the slab a stronger magnet. Its energy includes rev-vdW-DF2's change with spin less the clean slab's, of -0.03 eV.", "The top had the program's warning on its electronic state: unconfirmed state."]}, "run_times": ["a search for a fragment's poses with the learned potential PET-MAD (96 atoms): 283 s on 16 vCPUs (AMD EPYC).", "a search for a step's saddles with the learned potential PET-MAD (96 atoms): 1,229 s on 16 vCPUs (AMD EPYC).", "rev-vdW-DF2 search for a saddle and its ends in our DFT code, with the learned potential PET-MAD choosing the steps (96 atoms): 2,337 s on 16 vCPUs (AMD EPYC).", "rev-vdW-DF2 relaxation of a slab in our DFT code (90 atoms): 360 s on 16 vCPUs (AMD EPYC).", "rev-vdW-DF2 single point on a slab in our DFT code, with a search for lower electronic states, 5 runs (90 to 96 atoms): 38 to 9,352 s each on 16 vCPUs (AMD EPYC, Intel Xeon).", "r²SCAN+rVV10 single point on a slab in our DFT code, with a search for lower electronic states, 2 runs (90 to 96 atoms): 279 to 334 s each on 16 vCPUs (Intel Xeon).", "optB88-vdW single point on a slab in our DFT code, with a search for lower electronic states, 2 runs (90 to 96 atoms): 889 to 1,712 s each on 16 vCPUs (AMD EPYC, Intel Xeon).", "RPBE single point on a slab in our DFT code, with a search for lower electronic states, 2 runs (90 to 96 atoms): 1,175 to 2,017 s each on 16 vCPUs (AMD EPYC, Intel Xeon).", "searches for saddles and their ends with a learned potential, and not DFT (96 atoms): 24 s on one shared H100.", "rev-vdW-DF2 force constants of an adsorbate by finite differences in our DFT code (96 atoms): 2,591 s on 16 vCPUs (Intel Xeon)."]}